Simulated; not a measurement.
{"formula": "Rb2KIrBr6", "space_group": "Fm-3m", "property": "relaxed structure and formation energy", "method": {"name": "r²SCAN+rVV10", "program": "dft"}, "notes": ["A learned potential took the relaxation's first steps, and DFT finished it. No distortion of lower symmetry was looked for, except any that an order of spins or orbitals brings, so the crystal may be unstable against one.", "The values with spin–orbit coupling rest on a further run, with no atom moved. All the others leave it out.", "The hull is built from a list of measured and predicted phases of these elements, in the same method. Most of those were relaxed by a learned potential and then loosely by DFT, which in a few left the potential's cell as it was.", "In our tests the cohesive energies of 22 transition metals missed by 0.4 eV per atom on average, and a compound carries its elements' errors in proportion.", "The formation energy is relative to bcc Rb, bcc K, fcc Ir and solid Br₂.", "Our list of phases has no other structure of this formula, so none was compared.", "In our tests on compounds of Rh, Ir, Pd, Pt or Au with oxygen or a halogen, the gap in r²SCAN+rVV10 was typically 30 to 50% narrower than HSE06's, which may itself be too wide.", "With spin–orbit coupling a gap in r²SCAN+rVV10 is usually too narrow, so it needn't be nearer the real one than the gap without."], "structure": {"cell": {"a": 10.989}, "sites": [["Rb", "8c", 0.25, 0.25, 0.25], ["K", "4a", 0, 0, 0], ["Ir", "4b", 0.5, 0.5, 0.5], ["Br", "24e", 0.274, 0, 0]], "relaxed_in": "r²SCAN+rVV10", "before_relaxation": {"source": "a calculated one from the Open Quantum Materials Database", "space_group": "Fm-3m", "cell": {"a": 11.24}, "sites": [["Rb", "8c", 0.25, 0.25, 0.25], ["K", "4a", 0, 0, 0], ["Ir", "4b", 0.5, 0.5, 0.5], ["Br", "24e", 0.2768, 0, 0]]}}, "values": {"formation_energy_eV_per_atom": -1.31, "energy_above_hull_meV_per_atom": 47, "cohesive_energy_eV_per_atom": 3.22, "band_gap_eV": 2.01, "gap_is_direct": true, "least_direct_gap_eV": 2.01, "density_g_per_cm3": 4.41, "volume_Å3_per_atom": 33.17, "magnetic_order": "none", "formation_energy_with_spin_orbit_eV_per_atom": -1.309, "band_gap_with_spin_orbit_eV": 1.78, "least_direct_gap_with_spin_orbit_eV": 1.78, "dimensions_of_bonding": 3, "is_polar": false, "nearest_neighbours_Å": {"Ir–Br": 2.48, "K–Br": 3.01, "Rb–Br": 3.89}, "neighbours": {"Rb": "12 Br at 3.89 Å [RbBr₁₂ cuboctahedron]", "K": "6 Br at 3.01 Å [KBr₆ octahedron]", "Ir": "6 Br at 2.48 Å [IrBr₆ octahedron]", "Br": "1 Ir at 2.48 Å, 1 K at 3.01 Å and 4 Rb at 3.89 Å"}, "lowest_mixture_of_other_formulas": [{"formula": "Rb3Ir2Br9", "space_group": "P6_3/mmc", "share_of_atoms": 0.467, "formation_energy_eV_per_atom": -1.089, "structure_is_by_analogy": true}, {"formula": "Rb3IrBr6", "space_group": "Pnma", "share_of_atoms": 0.333, "formation_energy_eV_per_atom": -1.361, "structure_is_by_analogy": true}, {"formula": "KBr", "space_group": "Fm-3m", "share_of_atoms": 0.2, "formation_energy_eV_per_atom": -1.979, "structure_is_from": "the Materials Project"}], "energy_above_that_mixture_meV_per_atom": 47}, "notes_on_the_results": {"notes": ["No moments survive from a start with parallel spins.", "The band gap is direct, at X."], "on_the_method": {"known_error": "On compounds with a large volume per atom in our tests, it missed measured formation enthalpies by 0.06 eV per atom and volumes by 1.7% on average. Its competing phases and elements may have used any of our builds. Put on one zero, their energies agreed within 0.13 meV per atom in nine of ten, but about one magnetic run in fifty ended in another state."}}, "run_times": {"relaxation_and_ground_state": ["The learned potential PET-MAD, first guess at the structure, which DFT may not use (10 atoms): 16 s on 4 vCPUs (Intel Xeon).", "r²SCAN+rVV10 single point, 2 runs (10 atoms): 6 s (16 k-points) and 10 s (3×3×3 k-mesh, spin-polarised) on 4 vCPUs (Intel Xeon).", "r²SCAN+rVV10 relaxation (10 atoms, 3×3×3 k-mesh, 5 steps): 11 s on 4 vCPUs (Intel Xeon).", "r²SCAN+rVV10 relaxation (10 atoms, 5×5×5 k-mesh, 2 steps): 5 s on 16 vCPUs (Intel Xeon).", "r²SCAN+rVV10 single point with band energies, 2 runs (10 atoms, 3×3×3 k-mesh): 6 s (bands at 3 k-points) and 12 s (bands at 22 k-points) on 4 vCPUs (Intel Xeon).", "r²SCAN+rVV10+SOC single point with band energies, 2 runs (10 atoms, 16 k-points): 6 s (bands at 6 k-points) and 9 s (with a search for the band edges over many further k-points) on 16 vCPUs (Intel Xeon).", "Together these used 9.4 vCPU-minutes."]}}